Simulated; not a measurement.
{"formula": "Sr3Ir2Sb4", "space_group": "C2/m", "property": "electric field gradients and quadrupole couplings", "method": {"name": "r²SCAN+rVV10", "program": "dft", "known_error": "These runs use's own PAW data, which differ from the ground state's."}, "notes": ["The gradients are for atoms at rest. Vzz is the tensor's principal value of largest size. A coupling is the size of eQVzz/h, for the isotope's tabulated quadrupole moment Q (Stone, IAEA, INDC(NDS)-0833, 2021). A site's number counts its element's sites in the structure's order.", "Spin–orbit coupling is left out, which can move the gradients at and beside Ir and Sb. In our tests it moved some heavy elements' by next to nothing, and Bi's in Bi₂Se₃ by over half."], "caution": "Some of these results are doubtful; see the notes after them.", "structure": {"cell": {"a": 12.063, "b": 4.626, "c": 9.133, "beta": 108.08}, "sites": [["Sr", "2a", 0, 0, 0], ["Sr", "4i", 0.3813, 0, 0.3037], ["Ir", "4i", 0.299, 0, 0.6142], ["Sb", "4i", 0.1006, 0, 0.3907], ["Sb", "4i", 0.2943, 0, 0.904]], "relaxed_in": "r²SCAN+rVV10", "starting_structure": "a calculated one from the Alexandria database"}, "values": {"sites": {"Sr1": {"Vzz_1e21_V_per_m2": 3.61, "asymmetry": 0.12, "isotope": "87Sr", "quadrupole_coupling_size_MHz": 26.6, "highest_NQR_line_MHz": 4.43}, "Sr2": {"Vzz_1e21_V_per_m2": 2.39, "asymmetry": 0.36, "isotope": "87Sr", "quadrupole_coupling_size_MHz": 17.6, "highest_NQR_line_MHz": 2.91}, "Ir": {"Vzz_1e21_V_per_m2": -5.17, "asymmetry": 0.84, "Vzz_axis": "along b", "isotope": "191Ir", "quadrupole_coupling_size_MHz": 102, "highest_NQR_line_MHz": 56.6}, "Sb1": {"Vzz_1e21_V_per_m2": 16.7, "asymmetry": 0.35, "isotope": "121Sb", "quadrupole_coupling_size_MHz": 220, "highest_NQR_line_MHz": 64.5}, "Sb2": {"Vzz_1e21_V_per_m2": -31.8, "asymmetry": 0.48, "isotope": "121Sb", "quadrupole_coupling_size_MHz": 418, "highest_NQR_line_MHz": 120}}}, "ground_state": {"method": "r²SCAN+rVV10", "program": "dft", "energy_above_hull_meV_per_atom": 118, "magnetic_order": "none"}, "notes_on_the_results": {"notes": ["By Löwdin's projections in the DFT code, Ir's d orbitals hold 8.23 electrons, and dxy + dx²−y² − (dxz + dyz)/2 − dz² is +0.09, with z along the axis of Vzz. These counts move charge from anions to cations, so they compare only between sites with like neighbours, and to about 0.03 electron. A positive imbalance makes Vzz more positive, but uneven p orbitals, which aren't counted, often outweigh it.", "The gradient at Ir is less sure than the known error says.", "At Sr1, Sr2, Sb1 and Sb2, a coarser mesh of k-points may change the gradient by up to a quarter, or by 0.04 × 10²¹ V/m² where it is small.", "Where the asymmetry is near 1, Vzz's sign and axis say little."]}, "run_times": {"this_property": ["r²SCAN+rVV10 single point with electric field gradients (9 atoms, 1,728 k-points): 56 s on 16 vCPUs (Intel Xeon).", "r²SCAN+rVV10 single point with electric field gradients on a coarser k-mesh as a check (9 atoms, 810 k-points): 2.9 min on 4 vCPUs (Intel Xeon).", "r²SCAN+rVV10 single point (9 atoms, 450 k-points): 14 s on 16 vCPUs (AMD EPYC).", "Together these used 30 vCPU-minutes."]}}